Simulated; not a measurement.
{"formula": "CdBeTe2", "space_group": "Pmc2_1", "property": "lattice thermal conductivity", "of": {"temperature_K": 600}, "method": {"name": "the phonons' Boltzmann equation with three-phonon, four-phonon and isotope scattering, and wave-like tunnelling between branches, on forces from r²SCAN+rVV10", "program": "The DFT code, phono3py 4.13 and FourPhonon 1.3, with our own scripts for the force constants", "known_error": "In our test of r²SCAN near 300 K on 44 crystals that are bonded in three dimensions, it lay typically 13% above single crystals' measured values and 50% above polycrystals', and one in ten was off by a factor of 2."}, "notes": ["Cd and Be are ordered here on sites with like surroundings, over which a real sample may mix them at random. The conductivity is the ordered model's. Scattering by disorder is left out, so the disordered alloy's may be several times lower, above all where it mixes unlike masses.", "The conductivity is a mean over directions, for the perfect lattice as it is at 0 K, whether or not that survives to this temperature.", "The force constants were fitted to the forces in 178 randomly displaced supercells, with Born charges found by perturbation theory with r²SCAN.", "The strongest bonds set the cubic forces' share, which says little of a loosely held atom.", "The carriers' medians are weighted by the heat that each mode carries, and that of the free path needn't be the product of the other two. These medians follow whichever modes still carry the heat, so more scattering can raise them.", "Branches are counted from the lowest at each wavevector.", "The phonons' mesh has 1,377 wavevectors, and a listed mode's share of the heat is that of all its equivalent wavevectors together. The modes nearest Γ also stand for the longer waves that the mesh misses, so their shares, and those of the lowest frequencies, depend on the mesh. The four-phonon rates are sampled at random, so the lifetime and share of a mode that is scattered mostly that way can be far off.", "Tunnelling between branches is in the conductivity, and is left out of the shares of the heat and of the medians.", "An element's sites are numbered in the order in which the structure lists them.", "Wavevectors q are in the reciprocal axes of the conventional cell.", "The values leave out spin–orbit coupling.", "The remaining notes are on the crystal's structure and ground state.", "The gap in r²SCAN+rVV10 is typically 20 to 30% too narrow, by our tests.", "With spin–orbit coupling a gap in r²SCAN+rVV10 is usually too narrow, so it needn't be nearer the real one than the gap without."], "structure": {"cell": {"a": 4.213, "b": 7.512, "c": 7.067}, "sites": [["Cd", "2a", 0, 0.1721, 0], ["Be", "2b", 0.5, 0.343, 0.4931], ["Te", "2a", 0, 0.1895, 0.3964], ["Te", "2b", 0.5, 0.3661, 0.8405]], "relaxed_in": "r²SCAN+rVV10", "starting_structure": "a calculated one from the Alexandria database"}, "values": {"conductivity_W_per_m_K": 3.0, "conductivity_by_axis_W_per_m_K": {"a": 3.7, "b": 2.7, "c": 2.8}, "isotopically_pure_conductivity_W_per_m_K": 3.1, "conductivity_in_100_nm_grains_W_per_m_K": 1.9, "conductivity_by_axis_within_one_100_nm_grain_W_per_m_K": {"a": 2.5, "b": 1.6, "c": 1.6}, "frequency_below_which_heat_is_carried_in_100_nm_grains_cm-1": {"50%": 44, "90%": 109}, "percent_of_heat_by_the_lowest_three_branches_in_100_nm_grains": 53, "lattice_thermal_diffusivity_mm2_per_s": 2.1, "isochoric_heat_capacity_MJ_per_m3_K": 1.45, "heat_carriers": {"median_free_path_nm": 47, "median_speed_km_per_s": 1.8, "median_lifetime_ps": 26, "percent_of_heat_capacity_that_carries_half_the_heat": 0.98}, "frequency_below_which_heat_is_carried_cm-1": {"50%": 31, "90%": 91}, "percent_of_heat_by_frequency_cm-1": {"0 to 20": 27, "20 to 40": 35, "40 to 60": 17, "60 to 80": 9, "80 to 100": 4, "100 to 120": 4, "over 120": 4}, "percent_of_heat_by_branch": {"1": 25, "2": 24, "3": 19, "4": 5, "5": 5, "6": 2, "7 to 24": 19}, "modes_that_carry_the_most_heat": [{"branch": 3, "at": "q = (0, 1/9, 0)", "equivalent_wavevectors": 2, "frequency_cm-1": 19, "speed_km_per_s": 3.8, "lifetime_ps": 94, "percent_of_heat": 2.4}, {"branch": 3, "at": "q = (1/17, 0, 0)", "equivalent_wavevectors": 2, "frequency_cm-1": 17, "speed_km_per_s": 3.5, "lifetime_ps": 120, "percent_of_heat": 2.3}, {"branch": 3, "at": "q = (0, 1/9, 1/9)", "equivalent_wavevectors": 4, "frequency_cm-1": 28, "speed_km_per_s": 3.7, "lifetime_ps": 51, "percent_of_heat": 2.1}, {"branch": 3, "at": "q = (1/17, 0, 1/9)", "equivalent_wavevectors": 4, "frequency_cm-1": 26, "speed_km_per_s": 3.6, "lifetime_ps": 52, "percent_of_heat": 2.0}, {"branch": 3, "at": "q = (0, 0, 1/9)", "equivalent_wavevectors": 2, "frequency_cm-1": 23, "speed_km_per_s": 4.2, "lifetime_ps": 59, "percent_of_heat": 1.9}, {"branch": 3, "at": "q = (1/17, 1/9, 1/9)", "equivalent_wavevectors": 8, "frequency_cm-1": 31, "speed_km_per_s": 3.5, "lifetime_ps": 26, "percent_of_heat": 1.7}, {"branch": 1, "at": "q = (1/17, 0, 0)", "equivalent_wavevectors": 2, "frequency_cm-1": 8, "speed_km_per_s": 1.9, "lifetime_ps": 310, "percent_of_heat": 1.7}, {"branch": 1, "at": "q = (1/17, 1/9, 1/9)", "equivalent_wavevectors": 8, "frequency_cm-1": 16, "speed_km_per_s": 1.9, "lifetime_ps": 89, "percent_of_heat": 1.6}], "heat_capacity_weighted_anharmonic_linewidth_percent_of_frequency": 2.4, "that_linewidth_without_four_phonon_scattering_percent": 1.3, "cubic_forces_at_classical_thermal_displacements_percent_of_harmonic": 29, "four_phonon_percent_of_heat_carrying_phonons_scattering": 23, "tunnelling_percent_of_conductivity": 2}, "ground_state": {"method": "r²SCAN+rVV10", "program": "dft", "energy_above_hull_meV_per_atom": 40, "magnetic_order": "none"}, "notes_on_the_results": {"notes": ["The conductivity would be 33% higher without four-phonon scattering, and 2% lower in the relaxation-time approximation.", "Our own correction for the longest sound waves, which phono3py's mesh samples poorly, gives 12% of the conductivity.", "The grains' walls are taken to scatter every phonon. The conductivity in grains includes 0.08 W/(m K) of tunnelling, which was calculated again with the walls' scattering added to the modes' widths. The values by axis within one grain include tunnelling.", "By the fitted force constants, the lowest optical mode at Γ is 35 cm⁻¹, moving the atoms mostly along a, with 56% of its kinetic energy on Cd and 44% on Te (44% on Te2); and the lowest mode of the waves that double the cell, at q = (0, 1/2, 0), is 27 cm⁻¹, moving the atoms mostly along a, with 64% of its kinetic energy on Te (34% on Te2 and 30% on Te1) and 34% on Cd. Under 40 cm⁻¹ the fit can be off by tens of cm⁻¹, and can hide a weak instability. A mode can be low because its atoms are heavy, so these shares needn't show which atom is held most loosely.", "A separate calculation of its harmonic spectrum, by frozen waves, found no imaginary mode at its own wavevectors.", "The remaining notes are on the crystal's structure and ground state.", "Another structure of this formula, one built by analogy in space group I-42d, lies 22 meV per atom below the crystal."]}, "run_times": {"this_property": ["Drawing of randomly displaced supercells: 1 s on 4 vCPUs (AMD EPYC).", "r²SCAN+rVV10 single point, 160 runs: from 5 s (32 atoms, 8 k-points) to 22 s (40 atoms, 18 k-points) on 16 vCPUs (AMD EPYC), summing to 28 min.", "r²SCAN+rVV10 single point, 22 runs: from 13 s (24 atoms, 8 k-points) to 18 s (32 atoms, 6 k-points) on 4 vCPUs (AMD EPYC), summing to 6.0 min.", "r²SCAN DFPT permittivity and Born charges with their ground state (8 atoms, 72 k-points, further k-points of its own for the field's response): 33 s on 16 vCPUs (AMD EPYC).", "phono3py and FourPhonon, phonon Boltzmann transport with three-phonon scattering and randomly sampled four-phonon processes, after a fit of force constants to given forces (8 atoms, 1,377 three-phonon q-points): 4.1 min on 16 vCPUs (AMD EPYC).", "Together these used 9.2 vCPU-hours."]}}